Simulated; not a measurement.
{"formula": "Rb2NiPd2S4", "space_group": "Fmmm", "property": "effective masses", "method": {"name": "r²SCAN without spin–orbit coupling or phonons, as the bare bands' conductivity masses, averaged over each edge's carriers at 300 K", "program": "The DFT code and BoltzTraP2 26.3.1"}, "notes": ["A carrier's mass is the harmonic mean over directions.", "The distance to the next band is the least at one k-point, among the states within 0.1 eV of the edge.", "Coordinates of k are in the reciprocal axes of the conventional cell.", "The remaining notes are on the crystal's structure and ground state.", "The gap in r²SCAN is typically 20 to 30% too narrow, by our tests."], "caution": "Some of these results are doubtful; see the notes after them.", "structure": {"cell": {"a": 6.288, "b": 10.194, "c": 13.655}, "sites": [["Rb", "8i", 0, 0, 0.3406], ["Ni", "4a", 0, 0, 0], ["Pd", "8e", 0.25, 0.25, 0], ["S", "16m", 0, 0.1595, 0.1093]], "relaxed_in": "r²SCAN", "starting_structure": "a calculated one from the Open Quantum Materials Database"}, "values": {"electron_mass_mₑ": 0.97, "electron_masses_by_direction_mₑ": {"along a": 0.55, "along c": 1.5, "along b": 1.7}, "electron_density_of_states_mass_mₑ": 1.7, "effective_density_of_conduction_states_at_300_K_per_cm3": 5.5e+19, "conduction_bottom_at": "near k = (0.41, 0.01, 1)", "distance_to_the_next_conduction_band_eV": 0.43, "hole_mass_mₑ": 18, "hole_masses_by_direction_mₑ": {"along a": 15, "along b": 15, "along c": 28}, "hole_density_of_states_mass_mₑ": 16, "effective_density_of_valence_states_at_300_K_per_cm3": 1.6e+21, "valence_top_at": "near k = (0.59, 0, 0)", "distance_to_the_next_valence_band_eV": 0.0}, "ground_state": {"method": "r²SCAN", "program": "dft", "energy_above_hull_meV_per_atom": 0, "magnetic_order": "none"}, "notes_on_the_results": {"notes": ["HSE06 puts the valence top near k = (0.14, 1, 1), so the holes' masses may differ from these.", "The gap of these bands, 1.19 eV, is well under HSE06's with spin–orbit coupling, 2.03, but HSE06 can overstate the gaps of such compounds, so either may be the nearer."], "on_the_method": {"known_error": "We have no test on bands as narrow as its holes', whose masses depend strongly on the functional, and whose real carriers often hop as small polarons."}}, "run_times": {"this_property": ["r²SCAN single point with band energies, 2 runs (9 atoms, 48 k-points): 9 s (bands at 2 k-points) and 17 s (bands at 48 k-points) on 4 vCPUs (Intel Xeon).", "r²SCAN single point with band energies, 4 runs (9 atoms, 48 k-points): from 7 s (bands at 267 k-points) to 13 s (bands at 281 k-points) on 16 vCPUs (AMD EPYC), summing to 34 s.", "BoltzTraP2, band interpolation and Boltzmann transport (9 atoms, 5 bands, 556 irreducible k-points): 6 s on 4 vCPUs (AMD EPYC).", "Together these used 11 vCPU-minutes."]}}